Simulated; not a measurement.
{"material": "amorphous Zn₆₄In₂₆Mg₁₀ oxide", "family": "amorphous oxide semiconductors", "design": {"base": "Zn", "second": "In", "second_percent": 26, "third": "Mg", "third_percent": 10, "fourth": null, "fourth_percent": 0}, "nominal_atomic_percent": {"In": 12.21, "Mg": 4.69, "O": 53.05, "Zn": 30.05}, "method": "One cell of this glass, which learned potentials quenched from the melt and DFT then relaxed. One cell's values scatter about the glass's. Springs kept the hot anions from pairing. So fast a quench leaves more disorder than a real glass has, and the composition may really crystallise or unmix. VASP then calculated the cells in r²SCAN+rVV10 at one k-point, without spin. A cell counts as relaxed if no force is over 0.15 eV/Å. A learned potential proposes how the ions follow a strain or a field, and directions in which it slides are pinned. That can leave one cell's modulus a fifth too high. The moduli are Voigt's averages, an upper bound. Neighbours are counted within 1.32 times the cation's usual distance to its three nearest anions, and their means are over the cations. The mean bond length averages each kind of bond's median. The formation energy is from the elements' crystals and molecules, whose runs had their own cutoff and k-meshes, with no correction. The electrons' responses are plain r²SCAN's. ε∞ is from our DFT code, by perturbation theory on a 3×3×3 mesh, with the cells as VASP had relaxed them. The ions' part of κ is VASP's, with Born charges from a finite field at one k-point. The spectrum is VASP's, of independent electrons on a 3×3×3 mesh, with the empty bands raised by HSE06's shift. Tauc's line is fitted where α is 30,000 to 200,000 per cm, and no gap is given where it ends well below the cells' lowest transitions. The index is at 633 nm, from our DFT code's ε∞, with that spectrum's dispersion.", "check_against_measurements": {"summary": "Against measurements on dense films and bulk glasses of oxides and oxynitrides, this method's mean error, and its root-mean-square error in a change, were: density 1% low and 5% (45 cases); Young's modulus 18% low and 21% (29 cases); index 1% high and 3% (34 cases); dielectric constant κ 3% low and 37% (76 cases); Tauc gap 13% low and 23% (31 cases, and 1 with no value). Over amorphous materials of all sorts, they were 1% high and 2% for 50 bond lengths, and 1% high and 13% for 53 coordination numbers. No formation energy or thermal conductivity was compared. Those cases had ε∞ from VASP's finite field at one k-point, so the index and κ with our DFT code's ε∞ haven't been compared with measurements.", "properties": {"density": {"bar": "met", "least_change_taken_as_resolved": "12%"}, "Young's modulus": {"bar": "missed, with an error in a change of 21% (23% among films), against a bar of 11% and 64% for predicting no change", "least_change_taken_as_resolved": "26%"}, "refractive index": {"bar": "missed, with an error in a change of 4.1% among films, against a bar of 3.5% and 19% for predicting no change", "least_change_taken_as_resolved": "7%"}, "dielectric constant κ": {"bar": "missed, with an error in a change of 37% (45% among films), against a bar of 15% and 90% for predicting no change", "least_change_taken_as_resolved": "57%"}, "mean bond length": {"bar": "missed, with an error in a change of 2.7% among films, against a bar of 2% and 22% for predicting no change", "least_change_taken_as_resolved": "4%"}, "mean coordination number": {"bar": "missed, with an error in a change of 13% (15% among films), against a bar of 10% and 69% for predicting no change", "least_change_taken_as_resolved": "17%"}}}, "atoms_in_the_cell": {"In": 12, "Mg": 5, "O": 53, "Zn": 30}, "density_g_per_cm3": 5.82, "youngs_modulus_gpa": 106.629, "mean_coordination": 4.532, "mean_bond_length_angstrom": 2.042, "formation_energy_ev_per_atom": -1.744, "static_dielectric_constant": 12.858, "refractive_index": 2.142, "bulk_modulus_gpa": 104.161, "shear_modulus_gpa": 40.105, "electronic_dielectric_constant": 4.287, "hse06_gap_between_levels_at_gamma_ev": 2.303, "failures": [], "structure_from_the_learned_potential": {"cubic_cell_side_angstrom": 10.742, "positions_angstrom": {"In": [[7.434, 9.532, 8.748], [3.742, 4.916, 2.973], [3.967, 1.987, 5.45], [6.887, 5.611, 8.913], [4.149, 7.049, 5.711], [7.385, 10.098, 4.842], [1.642, 10.551, 5.421], [9.161, 3.799, 9.382], [6.801, 3.53, 4.386], [7.595, 6.647, 6.199], [6.922, 1.721, 10.124], [7.026, 1.509, 7.045]], "Mg": [[8.818, 6.298, 1.161], [1.676, 2.193, 2.892], [4.067, 1.182, 8.5], [1.27, 3.044, 10.228], [1.282, 5.894, 9.134]], "O": [[6.301, 10.229, 2.879], [2.073, 6.531, 5.343], [7.582, 7.551, 8.111], [6.915, 6.273, 1.686], [0.676, 1.078, 9.13], [5.704, 0.396, 5.606], [8.199, 0.689, 0.729], [4.739, 6.436, 3.829], [7.61, 5.394, 4.465], [5.554, 6.033, 6.981], [10.483, 1.9, 3.197], [1.68, 4.927, 0.075], [1.895, 4.094, 3.293], [6.68, 8.103, 4.961], [10.102, 2.876, 0.253], [0.786, 9.293, 3.867], [0.972, 9.274, 7.023], [5.989, 0.385, 8.716], [9.4, 8.101, 1.552], [6.671, 9.102, 10.716], [9.524, 9.347, 9.26], [9.657, 7.15, 5.096], [3.893, 8.433, 7.418], [3.364, 2.85, 9.432], [0.337, 10.441, 0.918], [4.521, 4.229, 1.182], [8.41, 1.927, 8.641], [2.67, 1.047, 4.088], [7.391, 3.04, 2.376], [7.017, 3.834, 10.173], [3.334, 10.391, 9.684], [0.04, 6.558, 7.777], [2.248, 6.681, 2.271], [5.361, 1.219, 0.714], [3.134, 0.524, 6.875], [4.801, 3.386, 4.108], [3.579, 8.957, 4.667], [5.182, 2.641, 7.182], [10.448, 4.145, 5.32], [1.507, 7.918, 9.988], [8.196, 10.343, 6.882], [0.369, 3.896, 8.496], [7.952, 2.082, 5.239], [4.25, 8.667, 1.337], [8.873, 5.886, 10.01], [2.107, 1.979, 1.026], [3.095, 5.582, 8.467], [2.478, 3.312, 6.394], [8.859, 10.014, 3.394], [8.203, 4.855, 7.437], [5.243, 6.296, 10.038], [0.136, 1.111, 6.271], [9.85, 5.052, 2.272]], "Zn": [[3.822, 3.961, 7.712], [2.624, 7.793, 0.768], [6.582, 6.832, 3.487], [9.445, 7.39, 8.83], [5.775, 7.517, 0.701], [10.146, 4.879, 7.041], [3.893, 2.42, 0.618], [10.623, 8.743, 0.128], [6.463, 4.398, 1.22], [0.55, 7.555, 6.207], [9.401, 3.056, 2.03], [9.795, 8.301, 3.542], [4.429, 6.987, 8.465], [2.092, 7.853, 3.766], [9.583, 5.411, 4.137], [10.209, 10.56, 7.685], [3.606, 4.881, 10.293], [9.923, 0.932, 10.496], [1.142, 2.274, 7.513], [9.895, 2.228, 5.047], [2.29, 9.18, 8.479], [0.992, 5.195, 1.831], [1.864, 0.374, 10.666], [4.608, 9.411, 3.142], [10.555, 0.011, 2.744], [1.637, 4.58, 5.205], [4.911, 10.114, 0.073], [7.951, 9.595, 1.524], [6.733, 1.212, 2.191], [4.464, 9.903, 6.331]]}}, "structure_relaxed_by_dft": {"cubic_cell_side_angstrom": 10.712, "positions_angstrom": {"In": [[7.409, 9.507, 8.728], [3.719, 4.92, 2.954], [3.963, 1.979, 5.422], [6.852, 5.586, 8.888], [4.121, 7.03, 5.711], [7.367, 10.088, 4.829], [1.659, 10.497, 5.4], [9.14, 3.786, 9.35], [6.769, 3.522, 4.396], [7.572, 6.624, 6.185], [6.907, 1.712, 10.111], [7.02, 1.519, 7.034]], "Mg": [[8.788, 6.285, 1.156], [1.679, 2.179, 2.881], [4.059, 1.191, 8.481], [1.273, 3.031, 10.187], [1.277, 5.871, 9.092]], "O": [[6.275, 10.198, 2.874], [2.06, 6.507, 5.323], [7.54, 7.525, 8.093], [6.899, 6.265, 1.693], [0.69, 1.063, 9.093], [5.69, 0.412, 5.588], [8.177, 0.685, 0.737], [4.723, 6.417, 3.839], [7.582, 5.38, 4.462], [5.529, 5.996, 6.969], [10.462, 1.894, 3.183], [1.677, 4.913, 0.06], [1.887, 4.073, 3.273], [6.66, 8.094, 4.964], [10.078, 2.864, 0.246], [0.78, 9.257, 3.857], [0.965, 9.247, 6.999], [5.97, 0.395, 8.692], [9.373, 8.076, 1.553], [6.649, 9.073, 10.683], [9.49, 9.326, 9.241], [9.615, 7.125, 5.093], [3.891, 8.42, 7.407], [3.368, 2.853, 9.398], [0.35, 10.398, 0.917], [4.508, 4.223, 1.178], [8.41, 1.897, 8.631], [2.681, 1.02, 4.053], [7.373, 3.038, 2.387], [6.988, 3.817, 10.14], [3.337, 10.36, 9.652], [0.023, 6.534, 7.755], [2.243, 6.653, 2.248], [5.346, 1.214, 0.722], [3.13, 0.533, 6.858], [4.78, 3.367, 4.066], [3.547, 8.941, 4.681], [5.195, 2.657, 7.142], [10.415, 4.123, 5.292], [1.495, 7.886, 9.943], [8.174, 10.314, 6.867], [0.377, 3.881, 8.464], [7.932, 2.057, 5.211], [4.222, 8.655, 1.352], [8.839, 5.864, 9.988], [2.094, 1.976, 1.015], [3.083, 5.585, 8.418], [2.493, 3.301, 6.365], [8.834, 9.985, 3.391], [8.173, 4.808, 7.421], [5.218, 6.275, 10.03], [0.156, 1.096, 6.236], [9.811, 5.04, 2.259]], "Zn": [[3.848, 3.988, 7.664], [2.619, 7.772, 0.747], [6.562, 6.836, 3.484], [9.411, 7.372, 8.811], [5.748, 7.502, 0.722], [10.117, 4.86, 7.005], [3.885, 2.421, 0.628], [10.593, 8.71, 0.126], [6.446, 4.386, 1.228], [0.544, 7.533, 6.193], [9.373, 3.04, 2.022], [9.765, 8.27, 3.537], [4.413, 6.991, 8.472], [2.088, 7.826, 3.736], [9.55, 5.39, 4.117], [10.18, 10.54, 7.665], [3.601, 4.865, 10.249], [9.899, 0.92, 10.461], [1.163, 2.262, 7.481], [9.874, 2.213, 5.03], [2.268, 9.169, 8.458], [0.977, 5.169, 1.812], [1.872, 0.364, 10.642], [4.561, 9.434, 3.152], [10.524, 0.011, 2.734], [1.631, 4.559, 5.183], [4.898, 10.083, 0.08], [7.924, 9.566, 1.523], [6.703, 1.219, 2.21], [4.48, 9.879, 6.334]]}}, "run_times": ["r²SCAN response to a field in our DFT code, 4 runs (98 to 100 atoms): 27 to 34 s each on one H100."]}